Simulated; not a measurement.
{"material": "amorphous Sb₅₀As₁₁Se₃₉", "nominal_atomic_percent": {"As": 11.0, "Sb": 50.0, "Se": 39.0}, "how_its_cells_were_made": "A learned potential (a NEP) cooled 6 melts of about 100 atoms (starting temperature 1200 K) at 0.7 to 2.1 K/ps, under 0.3 GPa, and another, PET-MAD, annealed them. VASP, in r²SCAN+rVV10 without spin, then relaxed each glass's atoms and volume at 0 K. The melts were cooled under a load, which was chosen to bring six trial glasses near their measured densities. So fast a quench leaves more disorder than a real glass has, and the composition may really crystallise or unmix.", "cell": "Number 6 of 6. One cell's values scatter about the glass's.", "atoms_in_the_cell": {"As": 11, "Sb": 51, "Se": 40}, "structure": {"method": "A learned potential's quench, last relaxed in r²SCAN+rVV10 by our DFT code.", "cubic_cell_side_angstrom": 14.526, "positions_angstrom": {"As": [[8.63, 6.7, 0.89], [8.94, 8.63, 3.73], [3.02, 4.17, 8.55], [1.27, 14.37, 7.33], [13.8, 3.36, 6.74], [7.02, 7.95, 2.3], [7.36, 4.93, 14.31], [2.53, 1.09, 0.71], [0.98, 10.76, 8.36], [3.22, 4.7, 0.56], [11.43, 11.88, 3.97]], "Sb": [[6.1, 5.19, 10.63], [9.35, 3.83, 12.77], [11.92, 9.01, 5.61], [8.94, 0.33, 11.34], [5.39, 8.84, 9.96], [12.33, 6.07, 11.05], [13.42, 5.14, 4.81], [3.67, 10.26, 11.85], [5.92, 5.7, 7.75], [1.34, 9.13, 10.54], [0.64, 5.44, 1.1], [1.26, 1.96, 5.57], [3.47, 5.87, 11.61], [7.41, 12.19, 1.99], [14.29, 12.66, 9.84], [2.78, 3.19, 12.91], [2.54, 8.77, 0.26], [6.81, 9.82, 0.37], [9.88, 10.18, 7.3], [8.94, 8.1, 11.29], [7.08, 13.05, 8.37], [3.73, 2.7, 2.44], [8.88, 5.74, 4.77], [0.1, 9.02, 3.46], [9.85, 10.7, 2.24], [7.45, 9.26, 5.97], [6.26, 2.52, 5.18], [1.38, 12.26, 13.52], [9.56, 12.12, 12.35], [3.66, 12.5, 10.06], [13.75, 8.71, 7.86], [5.76, 2.32, 10.34], [5.0, 14.39, 14.1], [2.29, 13.3, 2.43], [4.49, 9.82, 3.37], [0.35, 4.76, 8.68], [9.97, 3.27, 5.95], [3.04, 9.15, 6.71], [10.4, 5.13, 2.38], [11.9, 13.95, 7.22], [13.03, 9.08, 0.04], [4.62, 6.78, 14.1], [8.33, 3.22, 1.72], [14.17, 12.79, 5.77], [14.43, 1.7, 0.9], [11.79, 2.45, 9.23], [13.76, 14.24, 13.4], [3.49, 13.1, 6.36], [11.58, 14.2, 2.65], [9.44, 8.86, 14.01], [9.7, 12.64, 5.82]], "Se": [[4.07, 12.13, 0.95], [3.2, 2.1, 9.72], [12.65, 7.67, 2.18], [14.16, 10.91, 11.89], [3.3, 7.6, 8.85], [8.64, 1.51, 4.6], [6.2, 11.44, 4.48], [8.92, 0.4, 8.73], [2.15, 7.53, 2.56], [10.01, 2.07, 14.52], [1.04, 3.72, 3.12], [8.08, 10.52, 10.81], [0.56, 7.63, 13.48], [5.9, 1.13, 1.65], [10.67, 4.84, 9.53], [14.38, 3.62, 13.72], [11.44, 8.49, 10.62], [0.88, 7.37, 6.32], [12.0, 13.0, 0.34], [7.97, 7.25, 7.88], [14.48, 10.73, 1.45], [2.28, 10.97, 4.28], [3.86, 14.46, 4.15], [11.1, 5.73, 13.33], [5.38, 0.17, 7.29], [4.63, 7.83, 5.11], [13.94, 0.05, 3.81], [14.17, 2.77, 10.23], [11.86, 12.13, 9.08], [11.55, 6.48, 6.29], [6.02, 13.31, 10.8], [2.41, 14.03, 11.86], [7.23, 3.4, 7.46], [5.4, 2.46, 12.96], [6.5, 4.78, 3.9], [5.23, 10.58, 8.04], [7.92, 13.26, 14.0], [3.2, 3.59, 6.25], [11.8, 3.18, 3.95], [11.37, 1.29, 11.54]]}}, "density": {"method": "The volume that VASP's r²SCAN+rVV10 gave after the learned potential's quench.", "known_error": "It was about 4% under the measured density in 32 chalcogenide glasses and films.", "g_per_cm3": 5.52}, "thermal_conductivity": {"method": "Calculated by the harmonic theory of Allen and Feldman, in r²SCAN+rVV10 without spin, by our plane-wave PAW DFT code. That relaxed the cell's atoms again at its volume, to 0.003 eV/Å, and found its force constants by perturbation theory, at 300 eV and Γ. They were interpolated to 4×4×4 wavevectors, with the long-ranged forces of the Born charges. A mode's diffusivity sums its couplings to the others by the heat flux, and we gave that sum's delta function a Gaussian's standard deviation of 0.32 meV, which is four spacings of the lower half of the modes. The modes have Bose–Einstein statistics, and the structure is frozen at every temperature. Anharmonicity, the long free paths of sound waves, any electrons' heat and a film's interfaces are left out.", "known_error": "It usually reads low, and it failed its check on changes. For about 35 chalcogenide glasses and films at room temperature, it gave a median of about 0.75 of the measured value, and 0.6 to 1.15 for eight in ten. Most bulk selenides read about 0.7, as did Ge₂Sb₂Te₅, the best-measured film, while one laboratory's films and two Te-rich glasses mostly read high. It followed the changes among bulk Ge–Ga–Se glasses, but among like tellurides it did worse than assuming none. Other temperatures are unchecked, and many such glasses soften or crystallise below 600 K.", "at_300_k_w_per_m_k": 0.166, "along_x_y_and_z_at_300_k_w_per_m_k": [0.142, 0.173, 0.182], "by_temperature_w_per_m_k": {"100 K": 0.151, "150 K": 0.159, "200 K": 0.163, "250 K": 0.165, "300 K": 0.166, "400 K": 0.167, "500 K": 0.167, "600 K": 0.168}}, "dielectric_response": {"method": "Perturbation theory in r²SCAN+rVV10 by our DFT code, on one shifted k-point, with the ions' part from the harmonic modes at Γ. One soft mode can dominate that part in a cell.", "known_error": "These weren't checked against measurements, and defect levels in a quenched cell's gap can inflate them. In 99 chalcogenide cells the electronic constant was a median 6% above that of a method in VASP, and the static one 9%. In this cell, the program warned that the k-points may be too few for this response.", "electronic_dielectric_constant": 16.9, "static_dielectric_constant": 32.4, "mean_born_charges_e": {"As": -0.75, "Sb": 2.08, "Se": -2.45}}, "notes_on_the_results": {"remarks": ["2 of the 6 melts showed Bragg peaks at first, and ended amorphous only when cooled again, faster."]}, "run_times": ["r²SCAN+rVV10 relaxation, perturbation theory with a field and Allen–Feldman sums in our DFT code (102 atoms): 1,208 s on 16 vCPUs (AMD EPYC)."]}